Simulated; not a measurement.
{"material": "amorphous Zr₀.₉Y₀.₁O₁.₉₅ on AlGaAs₂", "family": "amorphous insulators on silicon, germanium and other cubic channels", "design": {"channel": "AlGaAs2", "host": "Zr", "guest": "Y", "share": 0.1, "nitrogen": 0}, "what": "one cell of amorphous Zr₀.₉Y₀.₁O₁.₉₅", "formula": "Y4Zr31O68", "method": "Quenched from the melt with the learned potential PET-MAD, which also gave the vibrations, and relaxed with its cell in r²SCAN (our DFT code). The gap with vibrations is from one snapshot, so its difference from the gap at rest is noisy. A gap is at Γ. It passes over one filled level for every 20 anions, and up to as many empty ones that are spread over fewer than ten atoms. The optical permittivity is from r²SCAN in VASP.", "check_against_measurements": {"summary": "This method failed its check, against internal photoemission from one group on 12 channels and photoemission from seven groups on silicon. Between channels, a change in the insulator's conduction edge over the channel's valence edge was 0.68 eV off (root mean square), where 0.5 was allowed and predicting no change gives 0.70. A change of insulator was 0.69 eV off for electrons, against 0.64, and 0.87 for holes, against 0.92. Without silica, both were about twice as far off as predicting no change. Against internal photoemission, the conduction edges of insulators other than silica lay 0.5 eV too low on silicon, on average, and 0.5 eV too high on germanium. Barriers for holes were 0.7 eV too high on average, and Al₂O₃'s and HfO₂'s on silicon 0.9 to 2.3 eV too high. Nine of the alloy channels weren't compared, SiGe among them. The channel's gap, which the barrier for electrons subtracts, is unchecked, as are the density, the permittivity and the bonds.", "properties": {}}, "caveats": ["By our own rule, a cell is partly crystallised if its cations' strongest Bragg peak is over half a perfect crystal's. Glassy ones have 0.15 to 0.4 of it, and some lie between.", "The hybrid's gaps of these glasses can miss those of real films by about 2 eV either way. Silica's is 9.9 eV against a measured 8.9 (Afanas'ev and Stesmans, 2000)."], "quench_ps": 13.8, "partly_crystallised": false, "density_g_cm3": 5.316, "optical_permittivity_zz": 4.434, "gap_ev": {"r2scan": 4.055, "hse06": 5.115, "dielectric_dependent_pbe0": 5.652, "dielectric_dependent_pbe0_with_vibrations": 5.112}, "cations": {"Y": {"anions_around": 7.0, "median_bond_angstrom": 2.316}, "Zr": {"anions_around": 6.548, "median_bond_angstrom": 2.124}}, "largest_force_left_ev_angstrom": 0.055, "structure_from_learned_potential": {"lattice_angstrom": [[11.029, 0.0, 0.0], [0.0, 11.029, 0.0], [0.0, 0.0, 11.029]], "sites_fractional": [["O", 0.2939, 0.473, 0.4021], ["Zr", 0.6215, 0.8656, 0.3233], ["Zr", 0.884, 0.3665, 0.4262], ["Zr", 0.9007, 0.6328, 0.2806], ["O", 0.7052, 0.2984, 0.7617], ["O", 0.1511, 0.4247, 0.588], ["O", 0.2982, 0.78, 0.8275], ["Zr", 0.9992, 0.1136, 0.2019], ["Zr", 0.8885, 0.2561, 0.7744], ["Zr", 0.766, 0.9529, 0.768], ["O", 0.0069, 0.3937, 0.7528], ["O", 0.2064, 0.0002, 0.8612], ["Zr", 0.3925, 0.0417, 0.4779], ["Zr", 0.2883, 0.1101, 0.2028], ["O", 0.9794, 0.5085, 0.1393], ["O", 0.5661, 0.4564, 0.6596], ["O", 0.7788, 0.7871, 0.6281], ["O", 0.5342, 0.7329, 0.6967], ["Zr", 0.8616, 0.3726, 0.1207], ["O", 0.1124, 0.7931, 0.9557], ["Zr", 0.6292, 0.7645, 0.0488], ["Y", 0.1368, 0.8549, 0.3025], ["O", 0.2315, 0.1377, 0.5724], ["O", 0.8624, 0.2377, 0.575], ["O", 0.5331, 0.6317, 0.4829], ["O", 0.991, 0.0135, 0.3608], ["O", 0.0017, 0.5038, 0.3856], ["Zr", 0.3547, 0.4056, 0.0234], ["O", 0.7901, 0.4689, 0.2831], ["Zr", 0.0309, 0.0957, 0.5479], ["O", 0.6582, 0.9188, 0.1525], ["O", 0.5294, 0.1845, 0.5297], ["Zr", 0.4945, 0.1474, 0.9792], ["O", 0.5364, 0.7097, 0.2328], ["O", 0.5353, 0.4198, 0.3479], ["O", 0.6289, 0.1736, 0.1202], ["O", 0.6849, 0.4214, 0.081], ["Zr", 0.3994, 0.7615, 0.5615], ["O", 0.6006, 0.614, 0.9312], ["O", 0.7503, 0.8533, 0.9373], ["O", 0.7092, 0.2444, 0.3805], ["O", 0.1538, 0.9849, 0.1442], ["Zr", 0.9507, 0.5608, 0.7979], ["O", 0.4994, 0.8808, 0.4607], ["O", 0.649, 0.0709, 0.6819], ["O", 0.6186, 0.0385, 0.9177], ["Y", 0.1335, 0.6016, 0.4996], ["O", 0.8858, 0.1939, 0.0684], ["O", 0.7449, 0.9728, 0.4122], ["Y", 0.1249, 0.8443, 0.741], ["O", 0.2756, 0.993, 0.3496], ["O", 0.3574, 0.215, 0.3637], ["Zr", 0.675, 0.4427, 0.8905], ["O", 0.373, 0.0282, 0.0522], ["O", 0.3229, 0.9176, 0.6064], ["O", 0.0528, 0.6571, 0.679], ["O", 0.0477, 0.153, 0.7242], ["O", 0.1267, 0.5427, 0.8876], ["O", 0.2445, 0.7447, 0.1421], ["Zr", 0.2777, 0.8743, 0.9967], ["O", 0.9035, 0.9697, 0.1089], ["O", 0.4048, 0.2517, 0.1241], ["O", 0.5203, 0.0533, 0.3196], ["O", 0.002, 0.7427, 0.1686], ["O", 0.7663, 0.7458, 0.3732], ["Zr", 0.4434, 0.6741, 0.8405], ["Zr", 0.4521, 0.4723, 0.5148], ["Zr", 0.532, 0.2567, 0.7038], ["Zr", 0.9356, 0.8301, 0.9891], ["O", 0.8619, 0.0134, 0.6049], ["O", 0.7923, 0.5062, 0.5203], ["Zr", 0.8793, 0.8578, 0.4902], ["Zr", 0.6887, 0.6171, 0.608], ["O", 0.4543, 0.7919, 0.9917], ["Zr", 0.2351, 0.1465, 0.7681], ["O", 0.9269, 0.6502, 0.9544], ["Zr", 0.5499, 0.2291, 0.291], ["O", 0.0582, 0.2497, 0.4449], ["O", 0.3238, 0.5966, 0.6318], ["Zr", 0.626, 0.5326, 0.2198], ["O", 0.001, 0.7388, 0.4074], ["O", 0.3622, 0.3381, 0.6278], ["Zr", 0.1038, 0.6191, 0.0543], ["O", 0.4666, 0.5043, 0.1237], ["O", 0.8514, 0.3887, 0.9223], ["O", 0.5184, 0.3258, 0.9072], ["O", 0.149, 0.2166, 0.1922], ["O", 0.4216, 0.1404, 0.7951], ["O", 0.8361, 0.0955, 0.8615], ["Zr", 0.7192, 0.1194, 0.5193], ["O", 0.2719, 0.7267, 0.4104], ["O", 0.3652, 0.5115, 0.8688], ["O", 0.9425, 0.8842, 0.8125], ["Zr", 0.2258, 0.3067, 0.4694], ["Zr", 0.2196, 0.4537, 0.7542], ["Y", 0.3466, 0.614, 0.2495], ["O", 0.7489, 0.6605, 0.146], ["O", 0.916, 0.2723, 0.2693], ["O", 0.0632, 0.9127, 0.5615], ["O", 0.7673, 0.5597, 0.7665], ["O", 0.2324, 0.499, 0.1188], ["O", 0.2414, 0.3037, 0.867], ["Zr", 0.7553, 0.06, 0.0414]]}, "structure_after_r2scan": {"lattice_angstrom": [[11.2, -0.066, 0.033], [-0.066, 11.102, -0.196], [0.033, -0.196, 10.736]], "sites_fractional": [["O", 0.2983, 0.4722, 0.3855], ["Zr", 0.6329, 0.8575, 0.3314], ["Zr", 0.8836, 0.3634, 0.435], ["Zr", 0.9016, 0.6321, 0.281], ["O", 0.6976, 0.2988, 0.7593], ["O", 0.1594, 0.4268, 0.5725], ["O", 0.3008, 0.7738, 0.8096], ["Zr", 0.001, 0.1217, 0.2063], ["Zr", 0.8829, 0.2518, 0.7768], ["Zr", 0.7574, 0.9436, 0.7693], ["O", 0.0012, 0.3934, 0.7392], ["O", 0.215, 0.9954, 0.8562], ["Zr", 0.4084, 0.0429, 0.477], ["Zr", 0.2915, 0.1119, 0.2007], ["O", 0.9805, 0.5144, 0.1352], ["O", 0.5541, 0.4782, 0.6733], ["O", 0.7823, 0.7798, 0.6444], ["O", 0.5361, 0.7387, 0.6944], ["Zr", 0.8608, 0.3774, 0.121], ["O", 0.1128, 0.7981, 0.9535], ["Zr", 0.6242, 0.7583, 0.0485], ["Y", 0.138, 0.8655, 0.3058], ["O", 0.2272, 0.1427, 0.5546], ["O", 0.857, 0.2247, 0.584], ["O", 0.5319, 0.6309, 0.4745], ["O", 0.0024, 0.0263, 0.3595], ["O", 0.9937, 0.5099, 0.3909], ["Zr", 0.3596, 0.4101, 0.0211], ["O", 0.791, 0.4698, 0.2859], ["Zr", 0.0224, 0.1005, 0.5506], ["O", 0.651, 0.9167, 0.1587], ["O", 0.5471, 0.1982, 0.5453], ["Zr", 0.4882, 0.144, 0.9702], ["O", 0.5397, 0.709, 0.2274], ["O", 0.55, 0.4105, 0.359], ["O", 0.6107, 0.1707, 0.1272], ["O", 0.6852, 0.4246, 0.0838], ["Zr", 0.3988, 0.7725, 0.5676], ["O", 0.5875, 0.6056, 0.932], ["O", 0.7484, 0.8529, 0.9447], ["O", 0.7334, 0.2386, 0.3818], ["O", 0.1459, 0.011, 0.1432], ["Zr", 0.9446, 0.5612, 0.7862], ["O", 0.4883, 0.869, 0.4435], ["O", 0.6366, 0.0068, 0.6514], ["O", 0.6152, 0.0347, 0.9138], ["Y", 0.1348, 0.6023, 0.4942], ["O", 0.8698, 0.1941, 0.0769], ["O", 0.7724, 0.9525, 0.408], ["Y", 0.116, 0.8432, 0.7428], ["O", 0.3016, 0.9858, 0.336], ["O", 0.384, 0.2043, 0.3589], ["Zr", 0.6776, 0.4453, 0.8905], ["O", 0.3813, 0.0169, 0.0523], ["O", 0.3351, 0.9379, 0.6118], ["O", 0.0387, 0.664, 0.6667], ["O", 0.05, 0.1521, 0.732], ["O", 0.1193, 0.5485, 0.8744], ["O", 0.2428, 0.7603, 0.1417], ["Zr", 0.2854, 0.8683, 0.9841], ["O", 0.8975, 0.9761, 0.1156], ["O", 0.3713, 0.2461, 0.0938], ["O", 0.5747, 0.0531, 0.3688], ["O", 0.002, 0.7493, 0.1678], ["O", 0.7623, 0.7219, 0.3965], ["Zr", 0.4401, 0.6592, 0.8258], ["Zr", 0.4379, 0.4808, 0.5115], ["Zr", 0.5175, 0.2885, 0.7069], ["Zr", 0.9331, 0.8321, 0.9939], ["O", 0.8628, 0.0082, 0.6124], ["O", 0.79, 0.4944, 0.5352], ["Zr", 0.885, 0.8452, 0.5067], ["Zr", 0.6852, 0.6183, 0.6035], ["O", 0.4501, 0.7788, 0.9853], ["Zr", 0.2375, 0.1345, 0.754], ["O", 0.9278, 0.6536, 0.9492], ["Zr", 0.5711, 0.2299, 0.3097], ["O", 0.0439, 0.2607, 0.4657], ["O", 0.3294, 0.604, 0.6239], ["Zr", 0.6262, 0.5339, 0.2308], ["O", 0.0044, 0.7425, 0.4038], ["O", 0.3617, 0.3433, 0.6175], ["Zr", 0.1017, 0.6266, 0.0483], ["O", 0.4661, 0.496, 0.1413], ["O", 0.8524, 0.389, 0.9208], ["O", 0.5168, 0.3326, 0.9125], ["O", 0.1638, 0.2242, 0.2602], ["O", 0.4213, 0.149, 0.7877], ["O", 0.8241, 0.0973, 0.8605], ["Zr", 0.7161, 0.0998, 0.5193], ["O", 0.2672, 0.7332, 0.4133], ["O", 0.3528, 0.5027, 0.8587], ["O", 0.9409, 0.8879, 0.8184], ["Zr", 0.2181, 0.3002, 0.4406], ["Zr", 0.2046, 0.4372, 0.751], ["Y", 0.348, 0.6317, 0.2443], ["O", 0.748, 0.6638, 0.1486], ["O", 0.9385, 0.2911, 0.2644], ["O", 0.065, 0.9164, 0.5613], ["O", 0.7628, 0.5649, 0.7719], ["O", 0.236, 0.5165, 0.107], ["O", 0.2317, 0.2939, 0.8551], ["Zr", 0.7465, 0.0571, 0.0472]]}, "run_times": ["r²SCAN and HSE06 on the channel's crystal in our DFT code (8 atoms): 41 s on 16 vCPUs (AMD EPYC).", "melt, quench and vibrations of the glass with PET-MAD, 6 runs (103 atoms): 875 to 2,463 s each on 4 vCPUs (AMD EPYC, Intel Xeon).", "r²SCAN relaxation of the glass in our DFT code, 6 runs (103 atoms): 186 to 377 s each on 16 vCPUs (AMD EPYC).", "levels of the glass in our DFT code, once with HSE06 and twice with dielectric-dependent PBE0, 6 runs (103 atoms): 260 to 349 s each on 16 vCPUs (AMD EPYC, Intel Xeon).", "melt and quench of the insulator on the channel with PET-MAD, 10 runs (224 atoms): 934 to 1,354 s each on 16 vCPUs (AMD EPYC, Intel Xeon).", "r²SCAN relaxation of the stack in our DFT code, 10 runs (224 atoms): 198 to 638 s each on 16 vCPUs (AMD EPYC, Intel Xeon)."]}